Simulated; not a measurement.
{"formula": "Ti2Ni5Rh", "space_group": "Pbam", "property": "plasma frequency and Fermi velocity", "method": {"name": "r²SCAN", "program": "The DFT code and BoltzTraP2 26.3.1", "known_error": "In our tests on 28 metals, its plasma frequencies missed the measured ones by 13% in the median and were mostly too high, most of all in the magnets Fe and FeSn, at 1.7 and 2.6 times the measured."}, "notes": ["BoltzTraP2 interpolated the bands from 9072 irreducible k-points. The sums over the Fermi surface are at 300 K, without spin–orbit coupling. The plasma frequency is Drude's, unscreened. All electrons are taken to have one mean free path λ, which isn't calculated. Correlations that make electrons heavier are left out.", "These are the figures of the magnetic order that is given, and can change much with that order."], "caution": "The crystal's structure or ground state is in some doubt; see the notes after the results.", "values": {"plasma_frequency_eV": 2.97, "rms_fermi_velocity_1e5_m_per_s": 2.86, "resistivity_times_mean_free_path_1e-16_ohm_m2": 21.6, "lowest_plasma_frequency_eV": 2.84, "highest_plasma_frequency_eV": 3.18, "resistivity_times_mean_free_path_along_best_axis_1e-16_ohm_m2": 18.5, "resistivity_times_mean_free_path_along_worst_axis_1e-16_ohm_m2": 24.7, "spin_polarisation_of_current_percent": -7}, "structure": {"cell": {"a": 5.147, "b": 10.272, "c": 3.587}, "sites": [["Ti", "4g", 0.2477, 0.3741, 0], ["Ni", "2b", 0, 0, 0.5], ["Ni", "4g", 0.2384, 0.1294, 0], ["Ni", "4h", 0.0103, 0.7528, 0.5], ["Rh", "2d", 0, 0.5, 0.5]], "relaxed_in": "r²SCAN", "starting_structure": "a calculated one from the Alexandria database"}, "ground_state": {"method": "r²SCAN", "program": "dft", "energy_above_hull_meV_per_atom": 5, "magnetic_order": "ferromagnetic", "kind_of_order_is_decided_in_this_method": false}, "notes_on_the_results": {"notes": ["The plasma frequency is 3.18 eV along a, 2.89 along b and 2.84 along c, with a root mean square of 2.97.", "The resistivity times λ is 18.5 × 10⁻¹⁶ Ω m² along a, 22.6 along c and 24.7 along b, with a harmonic mean of 21.6.", "The mean plasma frequency is 2.03 eV for the majority spin and 2.17 eV for the minority spin, which add in squares. In these sums the two spins have 0.07 and 0.43 states per eV and atom, with root-mean-square velocities of 5.32 and 2.25 × 10⁵ m/s. With one relaxation time, the current's spin polarisation is 7%, in favour of the minority spin.", "The remaining notes are on the crystal's structure and ground state.", "The magnetic order is undecided, since the lowest states are too close to rank with confidence. DFT often gives a metal weak moments that the real one lacks, so this one's may not be real."]}, "run_times": {"this_property": ["r²SCAN single point with band energies, 58 runs (16 atoms, 448 k-points, spin-polarised): from 28 s (bands at 198 k-points) to 3.0 min (bands at 312 k-points) on 16 vCPUs, summing to 59 min.", "BoltzTraP2, band interpolation and Boltzmann transport, 4 runs (16 atoms): from 9 s (22 bands, 88 irreducible k-points) to 29 s (23 bands, 1,235 irreducible k-points) on 4 vCPUs (AMD EPYC), summing to 59 s.", "BoltzTraP2, band interpolation and Boltzmann transport, 2 runs (16 atoms, 23 bands): 63 s (3,367 irreducible k-points) and 5.3 min (9,072 irreducible k-points) on 32 vCPUs (AMD EPYC).", "Together these used 19 vCPU-hours."]}}